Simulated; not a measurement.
{"formula": "Bi7Ti4TaO21", "space_group": "C2", "property": "refractive index and optical absorption", "method": {"name": "r²SCAN by independent particles, moved to HSE06's gap, without excitons, local fields, phonons or spin–orbit coupling", "program": "dft", "known_error": "In our tests on 54 crystals with direct gaps over 1.2 eV, it missed the refractive index measured below the gap by 3% on average, while Abbe numbers were about a quarter too high, and absorption near the edge was often only half the measured."}, "notes": ["If p, d or f levels of Bi form a band edge, spin–orbit coupling mixes them, which can brighten a weak or forbidden transition, though not one that parity forbids, and can shrink the spread between polarisations.", "The onsets share the error of HSE06's gap. In our tests on 25 oxides of early transition metals to which it gave 2 to 4 eV, HSE06 missed the measured gap, mostly an edge of absorption, by 0.4 eV on average, and was usually too wide.", "Coordinates of k are in the reciprocal axes of the conventional cell.", "The remaining notes are on the crystal's structure and ground state.", "With spin–orbit coupling a gap in r²SCAN is usually too narrow, so it needn't be nearer the real one than the gap without."], "caution": "Some of these results are doubtful; see the notes after them.", "structure": {"cell": {"a": 58.664, "b": 5.464, "c": 5.41, "beta": 95.18}, "sites": [["Bi", "4c", 0.0375, 0, 0.037], ["Bi", "4c", 0.0375, 0.4999, 0.5365], ["Bi", "4c", 0.1199, 0.018, 0.1403], ["Bi", "4c", 0.1197, 0.5211, 0.5939], ["Bi", "4c", 0.1636, 0.021, 0.6825], ["Bi", "4c", 0.1635, 0.5167, 0.1361], ["Bi", "4c", 0.2498, 0.0033, 0.7419], ["Ti", "2a", 0, 0.4553, 0], ["Ti", "2b", 0, 0.9553, 0.5], ["Ti", "4c", 0.0725, 0.4498, 0.0695], ["Ti", "4c", 0.0724, 0.9497, 0.5726], ["Ti", "4c", 0.2119, 0.4516, 0.7147], ["Ta", "4c", 0.2125, 0.948, 0.2142], ["O", "4c", 0.0053, 0.1699, 0.2504], ["O", "4c", 0.0053, 0.67, 0.2599], ["O", "4c", 0.0331, 0.4053, 0.9616], ["O", "4c", 0.0331, 0.9054, 0.6032], ["O", "4c", 0.0624, 0.2025, 0.3346], ["O", "4c", 0.0624, 0.7024, 0.2877], ["O", "4c", 0.0699, 0.1388, 0.8632], ["O", "4c", 0.0699, 0.6388, 0.7737], ["O", "4c", 0.1021, 0.4432, 0.1576], ["O", "4c", 0.1021, 0.9409, 0.5425], ["O", "4c", 0.1417, 0.2429, 0.8997], ["O", "4c", 0.1417, 0.2438, 0.3997], ["O", "4c", 0.1417, 0.7427, 0.8776], ["O", "4c", 0.1416, 0.744, 0.3779], ["O", "4c", 0.1812, 0.9424, 0.1192], ["O", "4c", 0.1821, 0.4369, 0.7471], ["O", "4c", 0.2133, 0.1368, 0.5151], ["O", "4c", 0.2131, 0.6344, 0.4169], ["O", "4c", 0.2217, 0.2109, 1.0027], ["O", "4c", 0.2214, 0.7101, 0.9425], ["O", "4c", 0.2495, 0.9089, 0.3241]], "relaxed_in": "r²SCAN", "starting_structure": "a guess, made by putting other elements into another crystal's structure, and relaxing or resizing it with learned potentials"}, "values": {"refractive_index_at_long_wavelengths": 2.36, "electronic_permittivity": 5.55, "refractive_index_at_589_nm": 2.44, "refractive_index_at_589_nm_by_polarisation": {"along b": 2.42, "nearly perpendicular to the bc plane": 2.42, "at 4° from c": 2.47}, "birefringence_at_long_wavelengths": 0.05, "birefringence_at_589_nm": 0.059, "abbe_number": 23, "onset_of_direct_absorption_at_1_per_μm_eV": 4.21, "onset_above_band_gap_eV": 0.33, "onset_of_direct_absorption_at_10_per_μm_eV": 4.66, "direct_absorption_at_589_nm_per_μm": 0, "efficiency_of_an_ideal_solar_cell_0.5_μm_thick_by_direct_absorption_percent": 0.0}, "ground_state": {"method": "r²SCAN", "program": "dft", "energy_above_hull_meV_per_atom": 0, "magnetic_order": "none"}, "notes_on_the_results": {"notes": ["Every transition is moved up by 1.07 eV, which makes the least direct gap 4.05 eV, as in HSE06. The band gap in HSE06 is 3.88 eV, and without phonons nothing is absorbed between the two.", "The transition across r²SCAN's least direct gap, at the zone-boundary point k = (1, 0, 0), is forbidden or nearly so: its Kane energy 2|p|²/m is under 0.01 eV. The first transition at that point whose mean Kane energy is 1 eV or more lies 0.67 eV higher.", "Some polarisation reaches 1 per μm at 4.14 eV, and at 4.33 eV all of them do, a spread of 0.19 eV. The first polarisation lies along c and the last perpendicular to the bc plane, 89° apart.", "Up to 11 eV, the mean ε₂, smoothed by 0.1 eV, has a peak of 8.6 at 7.8 eV.", "Spin–orbit coupling, which is left out, narrows the least direct gap by 0.46 eV, and may move the onsets by as much.", "The remaining notes are on the crystal's structure and ground state.", "The ground state's band edges weren't searched for again with spin–orbit coupling, so its gap with that may be too wide.", "Without spin–orbit coupling, a wide gap in r²SCAN of an oxide of Bi is typically within about 10% of the measured edge of absorption."]}, "run_times": {"this_property": ["HSE06 single point with band energies (66 atoms, 9 k-points, bands at 9 k-points): 4.1 min on 32 vCPUs (Intel Xeon).", "r²SCAN single point with independent-particle optics (66 atoms, 25 k-points, 530 bands, k·p interpolation between the k-points): 2.8 min on 16 vCPUs (Intel Xeon).", "r²SCAN single point with independent-particle optics (66 atoms, 25 k-points, 1 k-point for the optics, 150 empty bands): 82 s on 16 vCPUs (AMD EPYC).", "Together these used 3.3 vCPU-hours."]}}